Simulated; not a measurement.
{"formula": "BaPb2Sb2", "space_group": "R-3m", "property": "relaxed structure and formation energy", "method": {"name": "r²SCAN+rVV10", "program": "dft", "known_error": "On layered crystals in our tests, it missed measured formation enthalpies by 0.08 eV per atom and volumes by 1.9% on average. Its competing phases and elements may have used any of our builds. Put on one zero, their energies agreed within 0.13 meV per atom in nine of ten, but about one magnetic run in fifty ended in another state."}, "notes": ["A learned potential took the relaxation's first steps, and DFT finished it. No distortion of lower symmetry was looked for, except any that an order of spins or orbitals brings, so the crystal may be unstable against one.", "The values with spin–orbit coupling rest on a further run, with no atom moved. All the others leave it out. In our tests on four compounds of Pb, formation energies lay 0.12 eV per atom below measured enthalpies on average without the coupling, and 0.03 below with it.", "The hull is built from a list of measured and predicted phases of these elements, in the same method. Most of those were relaxed by a learned potential and then loosely by DFT, which in a few left the potential's cell as it was.", "Without spin–orbit coupling, which lowers free atoms of Tl, Pb, Bi and Po, the cohesive energy is too high.", "The formation energy is relative to bcc Ba, fcc Pb and rhombohedral Sb.", "Our list of phases has no other structure of this formula, so none was compared."], "caution": "Some of these results are doubtful; see the notes after them.", "structure": {"cell": {"a": 4.645, "c": 29.149}, "sites": [["Ba", "3a", 0, 0, 0], ["Pb", "6c", 0, 0, 0.2077], ["Sb", "6c", 0, 0, 0.409]], "relaxed_in": "r²SCAN+rVV10", "before_relaxation": {"source": "a calculated one from the Alexandria database", "space_group": "R-3m", "cell": {"a": 4.707, "c": 29.618}, "sites": [["Ba", "3a", 0, 0, 0], ["Pb", "6c", 0, 0, 0.2091], ["Sb", "6c", 0, 0, 0.4081]]}}, "values": {"formation_energy_eV_per_atom": -0.597, "energy_above_hull_meV_per_atom": 0, "cohesive_energy_eV_per_atom": 3.4, "band_gap_eV": 0.0, "states_at_fermi_level_per_eV_per_atom": 0.009, "unenhanced_sommerfeld_coefficient_mJ_per_K2_per_mol_of_atoms": 0.02, "density_g_per_cm3": 7.27, "volume_Å3_per_atom": 36.31, "magnetic_order": "none", "formation_energy_with_spin_orbit_eV_per_atom": -0.572, "band_gap_with_spin_orbit_eV": 0.0, "states_at_fermi_level_with_spin_orbit_per_eV_per_atom": 0.017, "dimensions_of_bonding": 2, "is_polar": false, "nearest_neighbours_Å": {"Pb–Sb": 3.05, "Ba–Sb": 3.47}, "neighbours": {"Ba": "6 Sb at 3.47 Å [octahedron, angles 84 to 96°]", "Pb": "3 Sb at 3.05 Å and 3 Pb at 3.59 Å", "Sb": "3 Pb at 3.05 Å and 3 Ba at 3.47 Å"}, "lowest_mixture_of_other_formulas": [{"formula": "BaSb2", "space_group": "P2_1/m", "share_of_atoms": 0.6, "formation_energy_eV_per_atom": -0.903, "structure_is_from": "the Materials Project"}, {"formula": "Pb", "share_of_atoms": 0.4}], "energy_above_that_mixture_meV_per_atom": -55}, "notes_on_the_results": {"notes": ["The states at the Fermi level are averaged over about 0.1 eV. The mesh of k-points doesn't resolve so few, so they and the Sommerfeld coefficient are only rough.", "The strongest bonds, judged by their lengths, form layers, and the shortest contact between those is Pb–Pb at 3.59 Å.", "The relaxed crystal is itself among the listed phases, one from Alexandria.", "No moments survive from a start with parallel spins.", "Any gap is under 0.05 eV, as the valence and conduction bands touch or nearly do.", "With spin–orbit coupling any gap is at most 0.02 eV.", "Its bands, in r²SCAN+rVV10, touch or overlap only slightly, and that functional can close a real gap."]}, "run_times": {"relaxation_and_ground_state": ["The learned potential PET-MAD, first guess at the structure, which DFT may not use (5 atoms): 13 s on 4 vCPUs (AMD EPYC).", "r²SCAN+rVV10 single point, 3 runs (5 atoms): from 8 s (242 k-points, light settings) to 12 s (242 k-points, spin-polarised, light settings) on 4 vCPUs (Intel Xeon), summing to 29 s.", "r²SCAN+rVV10 relaxation, 2 runs (5 atoms, 6 steps): 11 s (256 k-points) and 18 s (578 k-points) on 16 vCPUs (Intel Xeon).", "r²SCAN+rVV10 single point with band energies, 2 runs (5 atoms, 338 k-points): 8 s (bands at 154 k-points) and 18 s (bands at 522 k-points) on 16 vCPUs (Intel Xeon).", "r²SCAN+rVV10 single point with band energies (5 atoms, 338 k-points, bands at 14 k-points): 10 s on 4 vCPUs (Intel Xeon).", "r²SCAN+rVV10 single point with density of states (5 atoms, 100 k-points, 800-point k-mesh for the density of states): 17 s on 4 vCPUs (Intel Xeon).", "r²SCAN+rVV10+SOC single point with density of states (5 atoms, 100 k-points, 800-point k-mesh for the density of states): 11 s on 16 vCPUs (Intel Xeon).", "r²SCAN+rVV10+SOC single point with band energies (5 atoms, 100 k-points, bands at 9 k-points): 13 s on 4 vCPUs (Intel Xeon).", "Together these used 23 vCPU-minutes."]}}